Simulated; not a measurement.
{"material": "amorphous La₅₄Zr₄₆ oxide", "family": "amorphous high-κ oxides", "design": {"base": "Zr", "second": "La", "second_percent": 54, "third": null, "third_percent": 0, "fourth": null, "fourth_percent": 0, "nitrogen": 0}, "nominal_atomic_percent": {"La": 19.78, "O": 63.37, "Zr": 16.85}, "method": "One cell of this glass, which learned potentials quenched from the melt and DFT then relaxed. One cell's values scatter about the glass's. Springs kept the hot anions from pairing. So fast a quench leaves more disorder than a real glass has, and the composition may really crystallise or unmix. VASP then calculated the cells in r²SCAN+rVV10 at one k-point, without spin. A cell counts as relaxed if no force is over 0.15 eV/Å. A learned potential proposes how the ions follow a strain or a field, and directions in which it slides are pinned. That can leave one cell's modulus a fifth too high. The moduli are Voigt's averages, an upper bound. Neighbours are counted within 1.32 times the cation's usual distance to its three nearest anions, and their means are over the cations. The mean bond length averages each kind of bond's median. The formation energy is from the elements' crystals and molecules, whose runs had their own cutoff and k-meshes, with no correction. The electrons' responses are plain r²SCAN's. The spectrum is of independent electrons on a finer mesh, with the empty bands raised by HSE06's shift. Tauc's line is fitted where α is 30,000 to 200,000 per cm, and no gap is given where it ends well below the cells' lowest transitions. The index is at 633 nm, from ε∞ in a finite field, with that spectrum's dispersion.", "check_against_measurements": {"summary": "Against measurements on dense films and bulk glasses of oxides and oxynitrides, this method's mean error, and its root-mean-square error in a change, were: density 1% low and 5% (45 cases); Young's modulus 18% low and 21% (29 cases); index 1% high and 3% (34 cases); dielectric constant κ 3% low and 37% (76 cases); Tauc gap 13% low and 23% (31 cases, and 1 with no value). Over amorphous materials of all sorts, they were 1% high and 2% for 50 bond lengths, and 1% high and 13% for 53 coordination numbers. No formation energy or thermal conductivity was compared.", "properties": {"density": {"bar": "met", "least_change_taken_as_resolved": "12%"}, "Young's modulus": {"bar": "missed, with an error in a change of 21% (23% among films), against a bar of 11% and 64% for predicting no change", "least_change_taken_as_resolved": "26%"}, "refractive index": {"bar": "missed, with an error in a change of 4.1% among films, against a bar of 3.5% and 19% for predicting no change", "least_change_taken_as_resolved": "7%"}, "dielectric constant κ": {"bar": "missed, with an error in a change of 37% (45% among films), against a bar of 15% and 90% for predicting no change", "least_change_taken_as_resolved": "57%"}, "Tauc gap": {"bar": "missed, with an error in a change of 23%, against a bar of 9% and 39% for predicting no change", "least_change_taken_as_resolved": "26%"}, "mean bond length": {"bar": "missed, with an error in a change of 2.7% among films, against a bar of 2% and 22% for predicting no change", "least_change_taken_as_resolved": "4%"}, "mean coordination number": {"bar": "missed, with an error in a change of 13% (15% among films), against a bar of 10% and 69% for predicting no change", "least_change_taken_as_resolved": "17%"}}}, "known_limit": "In the comparison with measurements, five of nine films with much La or Zr had a calculated κ of 1.6 to 1.8 times the measured one, though two of LaLuO₃ had a third too little. So a rise in κ that comes from adding either may not be real.", "atoms_in_the_cell": {"La": 20, "O": 64, "Zr": 17}, "density_g_per_cm3": 5.918, "youngs_modulus_gpa": 97.299, "mean_coordination": 6.514, "mean_bond_length_angstrom": 2.328, "formation_energy_ev_per_atom": -3.717, "static_dielectric_constant": 29.74, "refractive_index": 2.111, "tauc_gap_ev": 5.169, "bulk_modulus_gpa": 85.765, "shear_modulus_gpa": 37.111, "electronic_dielectric_constant": 4.311, "hse06_gap_between_levels_at_gamma_ev": 4.811, "failures": [], "structure_from_the_learned_potential": {"cubic_cell_side_angstrom": 11.489, "positions_angstrom": {"La": [[11.452, 5.133, 9.281], [8.04, 3.675, 3.28], [0.626, 8.922, 8.6], [7.822, 10.203, 0.829], [2.836, 3.546, 6.011], [8.589, 7.661, 9.994], [6.18, 5.596, 0.641], [3.775, 11.326, 5.921], [3.091, 10.893, 11.335], [1.466, 2.082, 3.144], [8.757, 0.253, 8.735], [3.017, 5.678, 3.031], [10.33, 3.1, 6.206], [4.853, 1.714, 2.738], [1.439, 1.503, 8.633], [2.684, 3.862, 11.45], [11.069, 5.438, 2.638], [4.79, 9.178, 2.952], [0.623, 9.077, 3.182], [4.162, 5.996, 8.709]], "O": [[1.08, 9.45, 0.774], [5.309, 11.144, 4.097], [6.534, 6.059, 3.21], [0.432, 3.716, 1.277], [2.488, 8.728, 9.984], [9.105, 2.855, 1.306], [2.95, 9.548, 4.517], [7.557, 4.588, 5.531], [6.887, 2.318, 9.972], [0.641, 4.567, 7.095], [7.565, 7.812, 0.861], [3.834, 5.892, 6.262], [6.512, 6.82, 6.557], [0.989, 1.88, 5.919], [7.176, 9.992, 9.152], [0.786, 2.991, 10.245], [6.071, 4.12, 8.008], [3.906, 6.183, 0.876], [0.843, 11.321, 10.162], [3.351, 1.657, 4.567], [3.523, 1.467, 10.078], [6.442, 3.275, 1.542], [8.155, 2.401, 7.428], [10.182, 2.498, 3.876], [3.795, 8.939, 0.967], [11.377, 0.988, 1.33], [3.186, 3.557, 8.332], [4.418, 7.279, 4.229], [2.138, 5.882, 10.296], [9.671, 3.381, 10.024], [1.643, 10.91, 7.168], [3.292, 3.498, 2.2], [1.389, 6.783, 1.747], [9.264, 5.022, 7.875], [10.282, 7.642, 2.818], [11.309, 9.432, 5.37], [1.363, 4.474, 4.288], [5.028, 1.672, 7.237], [4.787, 4.271, 10.441], [0.384, 0.066, 3.924], [7.689, 5.435, 10.37], [8.377, 8.007, 7.638], [8.494, 7.685, 4.867], [10.507, 7.325, 6.7], [7.242, 9.448, 3.076], [5.837, 7.47, 9.203], [5.093, 3.856, 4.971], [10.184, 5.325, 5.06], [6.136, 0.429, 0.71], [10.724, 1.225, 7.627], [1.756, 7.348, 7.204], [9.141, 0.773, 11.132], [9.681, 9.676, 10.665], [10.211, 10.239, 7.589], [9.408, 11.216, 4.893], [7.01, 1.701, 4.755], [8.818, 5.532, 2.148], [10.027, 10.298, 1.944], [10.852, 7.224, 9.726], [3.064, 0.617, 1.776], [7.374, 10.089, 6.174], [1.567, 7.161, 4.504], [8.038, 0.609, 2.568], [4.489, 9.052, 6.87]], "Zr": [[6.477, 2.84, 6.324], [8.62, 6.256, 6.357], [11.09, 10.652, 0.177], [5.686, 5.811, 5.092], [10.045, 0.611, 3.013], [7.969, 3.963, 9.067], [9.409, 9.159, 6.079], [8.295, 7.404, 2.814], [3.138, 7.915, 5.788], [7.46, 1.893, 0.387], [2.448, 7.559, 0.147], [4.856, 2.652, 9.144], [0.038, 11.423, 6.039], [7.333, 11.136, 4.396], [0.434, 6.19, 5.883], [10.702, 2.545, 0.125], [6.387, 8.743, 7.752]]}}, "structure_relaxed_by_dft": {"cubic_cell_side_angstrom": 11.452, "positions_angstrom": {"La": [[0.051, 5.122, 9.237], [8.042, 3.683, 3.276], [0.613, 8.912, 8.57], [7.728, 10.143, 0.76], [2.835, 3.543, 5.996], [8.609, 7.529, 9.967], [6.189, 5.581, 0.665], [3.763, 11.291, 5.904], [3.041, 10.879, 11.309], [1.454, 2.061, 3.131], [8.724, 0.267, 8.706], [3.03, 5.662, 3.015], [10.302, 3.095, 6.164], [4.844, 1.727, 2.739], [1.429, 1.499, 8.582], [2.709, 3.825, 11.403], [11.046, 5.429, 2.613], [4.782, 9.14, 2.939], [0.647, 9.065, 3.162], [4.269, 5.949, 8.679]], "O": [[1.041, 9.4, 0.742], [5.287, 11.101, 4.087], [6.526, 6.062, 3.21], [0.443, 3.697, 1.258], [2.477, 8.748, 9.947], [9.115, 2.815, 1.323], [2.931, 9.524, 4.51], [7.543, 4.57, 5.539], [6.878, 2.256, 9.946], [0.635, 4.543, 7.048], [7.528, 7.774, 0.841], [3.816, 5.87, 6.241], [6.467, 6.764, 6.627], [1.002, 1.866, 5.872], [7.03, 10.118, 9.119], [0.804, 2.988, 10.203], [6.047, 4.087, 7.986], [3.922, 6.203, 0.881], [0.767, 11.298, 10.107], [3.346, 1.662, 4.552], [3.507, 1.453, 10.058], [6.441, 3.263, 1.548], [8.141, 2.4, 7.39], [10.164, 2.479, 3.859], [3.763, 8.937, 0.974], [11.353, 0.943, 1.306], [3.176, 3.513, 8.312], [4.411, 7.262, 4.237], [2.197, 5.863, 10.241], [9.651, 3.306, 9.973], [1.636, 10.863, 7.133], [3.304, 3.509, 2.202], [1.389, 6.773, 1.733], [9.235, 5.059, 7.914], [10.252, 7.626, 2.862], [11.272, 9.385, 5.348], [1.338, 4.486, 4.282], [5.014, 1.643, 7.206], [4.807, 4.226, 10.405], [0.366, 0.049, 3.881], [7.674, 5.364, 10.367], [8.335, 8.032, 7.653], [8.407, 7.663, 4.875], [10.453, 7.315, 6.701], [7.216, 9.41, 3.057], [5.863, 7.489, 9.244], [5.091, 3.855, 4.93], [10.126, 5.324, 5.041], [6.068, 0.423, 0.707], [10.699, 1.227, 7.571], [1.723, 7.315, 7.183], [9.117, 0.732, 11.109], [9.583, 9.625, 10.572], [10.186, 10.227, 7.55], [9.375, 11.175, 4.84], [6.991, 1.704, 4.716], [8.793, 5.534, 2.101], [9.937, 10.247, 1.908], [10.89, 7.175, 9.796], [3.021, 0.662, 1.765], [7.353, 10.088, 6.173], [1.564, 7.148, 4.483], [7.974, 0.626, 2.519], [4.456, 9.031, 6.882]], "Zr": [[6.453, 2.828, 6.291], [8.581, 6.25, 6.379], [10.996, 10.58, 0.15], [5.683, 5.805, 5.102], [9.987, 0.611, 2.957], [7.962, 3.909, 9.043], [9.365, 9.139, 6.062], [8.269, 7.403, 2.814], [3.119, 7.9, 5.785], [7.444, 1.856, 0.424], [2.437, 7.543, 0.126], [4.862, 2.588, 9.116], [0.038, 11.381, 5.997], [7.308, 11.103, 4.375], [0.422, 6.182, 5.847], [10.691, 2.507, 0.11], [6.356, 8.788, 7.782]]}}, "run_times": ["melt and quench on the learned potential PET-MAD-S 1.6 (with VASP's single points, to correct its pressure), 6 runs (101 atoms): 4,371 to 7,516 s each on 4 vCPUs (AMD EPYC, Intel Xeon).", "r²SCAN+rVV10 relaxation in VASP, 6 runs (101 atoms): 406 to 1,103 s each on 16 vCPUs (AMD EPYC, Intel Xeon).", "r²SCAN response to a field in VASP, 4 runs (101 atoms): 2,086 to 3,832 s each on 16 vCPUs (AMD EPYC, Intel Xeon).", "r²SCAN+rVV10 force constants in VASP, 4 runs (101 atoms): 1,072 to 1,584 s each on 16 vCPUs (AMD EPYC, Intel Xeon).", "r²SCAN+rVV10 elastic constants in VASP, 6 runs (101 atoms): 1,488 to 2,418 s each on 16 vCPUs (AMD EPYC).", "HSE06 levels in VASP, 4 runs (101 atoms): 471 to 1,048 s each on 16 vCPUs (AMD EPYC, Intel Xeon).", "r²SCAN optical spectrum in VASP, 4 runs (101 atoms): 873 to 1,551 s each on 16 vCPUs (AMD EPYC, Intel Xeon).", "r²SCAN response to a field in VASP (again, by damped steps, as the Born charges had missed their sum rule) (101 atoms): 4,192 s on 16 vCPUs (AMD EPYC)."]}